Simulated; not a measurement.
{"formula": "MgSiAsP", "space_group": "Cc", "property": "large polarons", "method": {"name": "r²SCAN, by Fröhlich's model and Feynman's solution of it, from the band masses, the Born charges and the vibrations at Γ", "program": "dft", "known_error": "In our tests on six simple semiconductors and halides, the electrons' coupling lay within 20% of the value that follows from measurements in five (listed by Devreese, arXiv:cond-mat/0004497) and was half of it in CuCl (whose measured phonon we took from memory), and holes, edges of d or f bands and compounds of Pb, Bi or Po weren't tested."}, "notes": ["Spin–orbit coupling is left out. Where an edge is made of the levels of As, other than s levels, it can change that carrier's mass severalfold, and the other values change with the mass.", "Masses are in electron masses, at the polar phonons' energy from each band edge, and α is the Fröhlich coupling. The model leaves out short-range forces, which can trap a carrier whatever its α.", "The remaining notes are on the crystal's structure and ground state.", "The gap in r²SCAN is typically 20 to 30% too narrow, by our tests."], "values": {"electron_frohlich_coupling": 0.262, "electron_polaron_binding_meV": 13, "electron_polaron_mass_m_e": 0.37, "hole_frohlich_coupling": 0.278, "hole_polaron_binding_meV": 14, "hole_polaron_mass_m_e": 0.45, "mean_longitudinal_polar_phonon_meV": 49}, "structure": {"cell": {"a": 8.232, "b": 8.231, "c": 6.595, "beta": 127.79}, "sites": [["Mg", "4a", 0, 0.1316, 0], ["Si", "4a", 0.0119, 0.3803, 0.4997], ["As", "4a", 0.152, 0.1431, 0.7497], ["P", "4a", 0.1127, 0.3967, 0.2502]], "relaxed_in": "r²SCAN", "starting_structure": "a calculated one from the Open Quantum Materials Database"}, "ground_state": {"method": "r²SCAN", "program": "dft", "energy_above_hull_meV_per_atom": 2, "magnetic_order": "none"}, "notes_on_the_results": {"notes": ["ε∞ is 8.22 and ε₀ is 10.5, and 1/ε∞ − 1/ε₀, as a mean over directions, is 0.0264. The longitudinal polar modes that screen most lie between 35 and 61 meV.", "Electrons, at Γ: the conductivity mass is 0.36, and α uses ⟨√m⟩² = 0.35. Summed over the polar modes, α is 0.26, and with a mean phonon of 49 meV the length √(ħ/2mω) is 14.8 Å. The polaron is bound by 13.0 meV, and its mass is 0.37.", "Holes, at Γ: the conductivity mass is 0.42, and α uses ⟨√m⟩² = 0.39. Summed over the polar modes, α is 0.28, and with a mean phonon of 50 meV the length √(ħ/2mω) is 14.0 Å. The polaron is bound by 13.8 meV, and its mass is 0.45. By direction and band, the masses run from about 0.18 to 0.56 or more, so one mass stands for them only roughly.", "Each band within 0.12 eV of an edge is calculated out to 0.4 Å⁻¹ from it, and interpolated smoothly between the calculated directions. The conductivity mass is from the carriers' mean squared speed in those bands, by Boltzmann's weights. Their kT is set to two fifths of the phonons' energy, so that a parabolic band's current would be carried at that energy.", "For the coupling and the range of masses, a band is taken as a parabola in each direction, which understates α and the polaron's mass where it flattens further out. Where it doesn't reach the phonons' energy, the parabola is fitted where it comes nearest to that, and is rough. In the coupling, a split-off band counts by its Boltzmann factor at 300 K, or is left out if it's over 0.04 eV away and flat in some direction. A polaron's mass is the conductivity mass times the factor that Feynman's whole solution gives for the ellipsoid that best fits its band."]}, "run_times": {"this_property": ["r²SCAN DFPT Γ-point phonons, permittivity and Born charges with their ground state (8 atoms, 80 k-points, 96-point k-mesh for the field's response in a reduced basis): 4.0 min on 16 vCPUs (Intel Xeon).", "r²SCAN single point with band energies (8 atoms, 60 k-points, bands at 105 k-points): 34 s on 4 vCPUs (Intel Xeon).", "Together these used 67 vCPU-minutes."]}}